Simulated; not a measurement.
{"material": "amorphous SiO₂/largely crystalline HfO₂ with an oxide layer of 50% Cs and 50% Hg", "family": "dipole layers between amorphous silica and largely crystalline hafnia", "design": {"dopant": "Hg", "codopant": "Cs", "share": 50}, "added_cations_1e14_per_cm2": {"Cs": 3.63, "Hg": 3.63}, "method": "Learned potentials made this structure. NEP89 quenched the two films, and PET-MAD relaxed them, and then, with every mass set to 25 u, melted the middle of the stack at 5000 K, held it at 3200 K for 4.5 ps, cooled it to 1400 K in 9 ps and then to 100 K, and relaxed it. r²SCAN at 500 eV (PAW, Γ point, dipole correction) then relaxed it for up to 12 steps, towards 0.12 eV/Å. Atoms tagged 0 stayed where the potentials put them, and those tagged 2 moved as one body. The undoped stacks' and crystalline oxides' values were calculated beforehand in the DFT code, with the same PAW files. A threshold shift is the vacuum step of a blank, which is the same stack with a layer of HfO₂, less this stack's.", "check_against_measurements": "This method missed its check: for six elements, differences between mean shifts were 0.32 V off, where 0.25 was allowed and predicting no change gives 0.44. That supports a large change's direction, and not its size. The other quantities are unchecked. No measured shift was compared for Cs. No measured shift was compared for Hg.", "limits": "There is no silicon channel, gate metal or fixed charge, and the layer was put at the interface by hand. The potentials have no explicit long-range electrostatics. PET-MAD's energies favour large dipoles more than r²SCAN's do, so it probably exaggerates differences between layers. The slab's free faces can set its gap. The melt's height is fixed by an assumed volume for each oxide, which the added thickness mostly repeats.", "note": "This is one small glass. Its step scatters from glass to glass by 0.6 to 1.2 V, depending on the layer, so only the mean of many is a prediction. A state's shares are as the DFT code divides it among the atoms, and another division would give other shares.", "zero_of_the_shifts": "The blank only adds HfO₂ to HfO₂, which should shift nothing, yet its vacuum step lies 0.26 ± 0.05 V from that of the stack with no layer, for an unknown cause. So the zero of these shifts is unsure by about that much, and those from the blank were mostly more negative than the measured ones.", "threshold_shift_of_all_cells_V": {"mean": -1.656, "standard_error": 0.107, "cells": 99, "mean_from_the_stack_with_no_layer": -1.392}, "r2SCAN": {"vacuum_step_hafnia_less_silica_eV": -0.108, "slab_gap_eV": 2.765, "highest_filled_state_shares": {"Si": 0.0, "O": 0.95, "Hf": 0.05, "Cs": 0.0, "Hg": 0.0}, "lowest_empty_state_shares": {"Si": 0.0, "O": 0.49, "Hf": 0.04, "Cs": 0.02, "Hg": 0.44}, "threshold_shift_V": -1.365, "largest_force_left_eV_per_angstrom": 0.98, "dopants": {"Cs": {"effective_coordination_number": 4.97, "oxygen_bond_angstrom": 3.054, "share_of_its_oxygens_on_Si": 0.26, "share_of_its_oxygens_on_Hf": 0.79}, "Hg": {"effective_coordination_number": 2.55, "oxygen_bond_angstrom": 2.072, "share_of_its_oxygens_on_Si": 0.09, "share_of_its_oxygens_on_Hf": 0.82}}, "Si_O_Si_bridges": 46, "oxygens_on_one_Si": 4, "O_O_bonds": 0}, "structure_from_the_learned_potentials": {"cell_angstrom": [10.5, 10.5, 30.0], "elements": "Si Si O O O O O Si O O Si O O O Si O O O Si O O Si Si O O O O Si O O O O Si O Si O Si O Si O O O O O Si O Si Si Si O O Si Si O O O O O O Si O O O O O Si O Si Si O Si O O O O Hf O Hf Hf Hf O O O O O O Hf Hf Hf O O O Hf Hf Hf O O O O O Hf O O O O Hf Hf O O Hf O Hf O O O Hf Hf O O O Hf Hf O O Hf O Hf Hf O Hf O Hf O O O O O O O O O O O O O Cs O Hg Hg Cs Cs Cs O O O Hg Hg O", "tags": "00011101010000001100100100011011000111101101111110000000010110110001011022212212211211211212211211212222111122221212121212111122212211111111222211111111111111", "positions_angstrom": [[7.484, 8.54, 6.264], [7.099, 0.85, 6.253], [1.597, 6.34, 5.922], [5.594, 0.549, 12.055], [5.407, 4.234, 12.278], [8.245, 0.41, 11.586], [4.735, 9.194, 8.931], [3.142, 8.595, 11.698], [6.748, 2.186, 5.386], [0.269, 0.7, 11.09], [2.865, 2.581, 6.389], [6.34, 3.605, 7.497], [8.898, 7.745, 6.311], [1.711, 3.65, 5.952], [1.023, 4.974, 6.564], [5.766, 0.5, 7.153], [2.91, 4.865, 12.451], [9.901, 5.161, 10.039], [5.43, 6.338, 6.028], [4.28, 2.982, 5.749], [6.772, 2.541, 10.841], [6.027, 9.98, 8.403], [9.657, 0.68, 8.083], [8.522, 5.333, 12.377], [5.428, 6.012, 7.643], [2.886, 7.628, 7.879], [1.308, 4.886, 8.166], [4.013, 3.806, 13.021], [1.78, 6.184, 10.328], [9.919, 5.189, 6.372], [6.649, 0.264, 9.631], [0.412, 5.601, 12.426], [6.574, 5.019, 8.28], [10.076, 2.051, 8.877], [5.82, 3.424, 5.956], [1.734, 2.809, 10.234], [6.822, 0.945, 11.056], [3.614, 2.242, 12.661], [1.922, 6.018, 11.941], [6.456, 7.503, 5.598], [3.67, 1.093, 10.294], [9.978, 3.104, 11.505], [7.07, 8.876, 7.812], [2.252, 7.502, 12.534], [5.76, 3.799, 10.764], [6.501, 4.922, 9.882], [9.735, 4.708, 11.577], [4.003, 0.872, 11.879], [9.522, 10.129, 10.879], [3.097, 2.569, 7.989], [2.08, 8.963, 5.793], [1.762, 10.338, 6.623], [2.645, 7.499, 6.274], [8.332, 1.097, 7.273], [2.472, 10.2, 8.067], [7.482, 9.965, 5.453], [10.321, 6.966, 8.322], [2.466, 8.825, 10.249], [4.007, 6.961, 5.585], [0.619, 5.867, 9.236], [3.187, 10.07, 12.451], [2.395, 1.121, 5.868], [9.402, 10.056, 9.25], [4.329, 3.544, 10.037], [0.201, 0.15, 6.953], [9.241, 6.435, 7.201], [7.943, 5.784, 7.893], [0.252, 2.181, 10.383], [3.154, 8.936, 8.801], [9.693, 8.739, 11.654], [3.189, 2.494, 9.581], [5.884, 4.93, 5.3], [5.549, 4.194, 22.683], [5.551, 7.695, 22.677], [8.076, 0.701, 22.878], [0.582, 7.751, 20.457], [8.073, 7.699, 22.874], [4.292, 0.694, 24.261], [2.471, 2.345, 19.16], [9.542, 4.197, 24.272], [2.822, 7.691, 22.868], [6.789, 5.927, 21.068], [3.262, 2.222, 17.327], [0.302, 0.707, 22.679], [1.696, 7.398, 18.878], [1.602, 5.848, 21.018], [4.294, 4.192, 24.266], [2.916, 3.67, 16.076], [5.628, 7.805, 20.524], [5.582, 2.446, 24.64], [6.427, 2.54, 20.888], [0.298, 4.195, 22.69], [9.542, 7.698, 24.261], [5.411, 4.398, 20.552], [0.195, 4.346, 20.563], [3.143, 2.44, 24.695], [1.494, 9.456, 21.103], [6.454, 0.775, 18.813], [0.334, 9.449, 24.624], [1.284, 4.176, 18.878], [1.711, 9.445, 23.156], [0.3, 7.693, 22.679], [2.826, 0.698, 22.87], [3.144, 9.442, 24.682], [6.566, 4.402, 18.907], [7.662, 2.513, 19.099], [2.717, 5.693, 19.008], [7.879, 9.658, 15.324], [8.393, 5.952, 24.694], [9.546, 0.698, 24.264], [5.553, 0.705, 22.681], [1.706, 2.445, 23.169], [8.98, 1.321, 19.972], [5.582, 9.446, 24.628], [1.179, 0.851, 18.808], [6.958, 5.947, 23.166], [0.212, 0.502, 20.45], [8.074, 4.198, 22.886], [3.14, 5.396, 17.093], [3.144, 5.947, 24.692], [8.066, 5.893, 19.246], [6.961, 9.449, 23.164], [1.148, 2.488, 20.969], [6.79, 9.46, 21.129], [5.403, 0.488, 20.52], [3.712, 1.351, 20.266], [4.291, 7.692, 24.256], [1.706, 5.942, 23.168], [8.395, 9.448, 24.692], [9.31, 7.258, 13.022], [0.333, 5.949, 24.64], [6.958, 2.448, 23.171], [4.507, 9.273, 19.932], [9.638, 6.271, 20.43], [9.834, 9.178, 19.779], [7.902, 2.638, 17.114], [3.69, 3.933, 19.759], [4.586, 7.97, 11.424], [8.811, 6.378, 17.491], [6.846, 7.546, 18.963], [8.394, 2.447, 24.7], [5.582, 5.946, 24.633], [0.334, 2.444, 24.643], [2.823, 4.194, 22.883], [4.394, 6.279, 20.026], [0.597, 0.478, 14.24], [7.537, 7.405, 13.89], [6.053, 7.69, 12.675], [7.839, 0.884, 16.238], [9.552, 4.472, 15.488], [5.966, 5.776, 16.14], [3.094, 9.534, 17.482], [4.263, 3.92, 14.587], [10.222, 7.584, 14.59], [9.002, 3.993, 19.582], [7.943, 9.626, 18.909], [8.601, 8.086, 16.403], [1.384, 3.185, 15.16]]}, "structure_after_r2SCAN": {"cell_angstrom": [10.5, 10.5, 30.0], "elements": "Si Si O O O O O Si O O Si O O O Si O O O Si O O Si Si O O O O Si O O O O Si O Si O Si O Si O O O O O Si O Si Si Si O O Si Si O O O O O O Si O O O O O Si O Si Si O Si O O O O Hf O Hf Hf Hf O O O O O O Hf Hf Hf O O O Hf Hf Hf O O O O O Hf O O O O Hf Hf O O Hf O Hf O O O Hf Hf O O O Hf Hf O O Hf O Hf Hf O Hf O Hf O O O O O O O O O O O O O Cs O Hg Hg Cs Cs Cs O O O Hg Hg O", "tags": "00011101010000001100100100011011000111101101111110000000010110110001011022212212211211211212211211212222111122221212121212111122212211111111222211111111111111", "positions_angstrom": [[7.484, 8.54, 6.264], [7.099, 0.85, 6.253], [1.597, 6.34, 5.922], [5.601, 0.587, 12.054], [5.391, 4.211, 12.316], [8.247, 0.436, 11.564], [4.735, 9.194, 8.931], [3.142, 8.605, 11.695], [6.748, 2.186, 5.386], [0.284, 0.73, 11.084], [2.865, 2.581, 6.389], [6.34, 3.605, 7.497], [8.898, 7.745, 6.311], [1.711, 3.65, 5.952], [1.023, 4.974, 6.564], [5.766, 0.5, 7.153], [2.9, 4.873, 12.355], [9.885, 5.16, 10.018], [5.43, 6.338, 6.028], [4.28, 2.982, 5.749], [6.761, 2.568, 10.818], [6.027, 9.98, 8.403], [9.657, 0.68, 8.083], [8.478, 5.385, 12.342], [5.428, 6.012, 7.643], [2.886, 7.628, 7.879], [1.308, 4.886, 8.166], [3.965, 3.851, 13.049], [1.769, 6.221, 10.305], [9.919, 5.189, 6.372], [6.634, 0.273, 9.626], [0.392, 5.616, 12.373], [6.574, 5.019, 8.28], [10.076, 2.051, 8.877], [5.82, 3.424, 5.956], [1.721, 2.839, 10.231], [6.824, 0.973, 11.043], [3.604, 2.257, 12.709], [1.897, 6.038, 11.92], [6.456, 7.503, 5.598], [3.665, 1.127, 10.309], [9.938, 3.132, 11.482], [7.07, 8.876, 7.812], [2.25, 7.514, 12.529], [5.742, 3.825, 10.784], [6.482, 4.94, 9.883], [9.708, 4.743, 11.57], [4.004, 0.902, 11.894], [9.55, 10.142, 10.904], [3.097, 2.569, 7.989], [2.08, 8.963, 5.793], [1.762, 10.338, 6.623], [2.645, 7.499, 6.274], [8.332, 1.097, 7.273], [2.472, 10.2, 8.067], [7.482, 9.965, 5.453], [10.321, 6.966, 8.322], [2.466, 8.839, 10.247], [4.007, 6.961, 5.585], [0.61, 5.864, 9.236], [3.219, 10.076, 12.448], [2.395, 1.121, 5.868], [9.415, 10.062, 9.262], [4.319, 3.576, 10.036], [0.201, 0.15, 6.953], [9.241, 6.435, 7.201], [7.943, 5.784, 7.893], [0.239, 2.208, 10.384], [3.154, 8.936, 8.801], [9.737, 8.779, 11.709], [3.18, 2.522, 9.589], [5.884, 4.93, 5.3], [4.839, 4.31, 22.738], [4.841, 7.81, 22.732], [7.367, 0.817, 22.932], [-0.098, 7.866, 20.521], [7.364, 7.815, 22.929], [3.582, 0.81, 24.316], [1.756, 2.518, 19.078], [8.832, 4.312, 24.328], [2.112, 7.807, 22.923], [6.107, 6.005, 21.104], [2.511, 2.462, 17.221], [-0.408, 0.823, 22.734], [0.955, 7.494, 18.887], [0.927, 5.994, 21.07], [3.584, 4.308, 24.321], [2.527, 3.986, 16.008], [4.971, 7.892, 20.586], [4.872, 2.562, 24.695], [5.702, 2.618, 20.956], [-0.412, 4.31, 22.744], [8.833, 7.813, 24.316], [4.738, 4.467, 20.582], [-0.464, 4.466, 20.627], [2.433, 2.556, 24.75], [0.805, 9.585, 21.141], [5.805, 0.849, 18.898], [-0.376, 9.565, 24.678], [0.591, 4.35, 18.916], [1.001, 9.561, 23.211], [-0.41, 7.809, 22.734], [2.116, 0.813, 22.925], [2.434, 9.558, 24.736], [5.92, 4.423, 18.929], [7.049, 2.549, 19.203], [2.059, 5.833, 19.054], [9.852, 9.734, 16.075], [7.683, 6.068, 24.749], [8.836, 0.814, 24.319], [4.843, 0.82, 22.736], [0.997, 2.56, 23.224], [8.3, 1.423, 20.209], [4.872, 9.561, 24.683], [0.368, 1.081, 18.794], [6.249, 6.063, 23.221], [-0.437, 0.663, 20.536], [7.364, 4.314, 22.941], [2.63, 5.623, 17.15], [2.434, 6.063, 24.747], [7.394, 5.935, 19.302], [6.251, 9.565, 23.22], [0.505, 2.608, 21.002], [6.103, 9.567, 21.173], [4.662, 0.581, 20.578], [3.006, 1.4, 20.044], [3.581, 7.808, 24.311], [0.996, 6.058, 23.223], [7.685, 9.564, 24.747], [9.272, 7.249, 13.074], [-0.377, 6.065, 24.695], [6.248, 2.564, 23.226], [3.817, 9.34, 20.009], [8.965, 6.405, 20.435], [9.186, 9.316, 19.789], [7.794, 2.416, 17.402], [2.987, 4.04, 19.809], [4.576, 7.956, 11.406], [8.132, 6.25, 17.49], [6.234, 7.645, 19.02], [7.685, 2.563, 24.755], [4.872, 6.062, 24.688], [-0.376, 2.56, 24.698], [2.113, 4.309, 22.938], [3.732, 6.378, 20.069], [0.873, 0.874, 14.2], [7.536, 7.716, 13.899], [6.063, 7.847, 12.659], [8.8, 0.775, 16.848], [8.871, 4.332, 15.476], [5.385, 6.625, 16.288], [2.293, 9.692, 17.577], [4.048, 4.066, 14.625], [10.141, 7.158, 14.661], [8.295, 4.081, 19.802], [7.278, 9.764, 19.036], [9.118, 7.925, 16.78], [1.05, 3.663, 14.95]]}, "run_times": ["melt and quench of 2 cells with the learned potential PET-MAD, 64 runs (158 atoms): 2,548 to 8,130 s each on 4 vCPUs (AMD EPYC, Intel Xeon).", "r²SCAN relaxation, 119 runs (158 atoms): 164 to 1,508 s each on 16 vCPUs (AMD EPYC, Intel Xeon).", "HSE06 single point, 3 runs (158 atoms): 474 to 675 s each on 16 vCPUs (AMD EPYC)."]}